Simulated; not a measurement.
{"formula": "Sr3Mg2In3", "space_group": "Cmcm", "property": "plasma frequency and Fermi velocity", "method": {"name": "r²SCAN", "program": "The DFT code and BoltzTraP2 26.3.1", "known_error": "In our tests on 28 metals, its plasma frequencies missed the measured ones by 13% in the median and were mostly too high, most of all in the magnets Fe and FeSn, at 1.7 and 2.6 times the measured."}, "notes": ["BoltzTraP2 interpolated the bands from 1396 irreducible k-points. The sums over the Fermi surface are at 300 K, without spin–orbit coupling. The plasma frequency is Drude's, unscreened. All electrons are taken to have one mean free path λ, which isn't calculated. Correlations that make electrons heavier are left out."], "values": {"plasma_frequency_eV": 2.91, "rms_fermi_velocity_1e5_m_per_s": 3.88, "resistivity_times_mean_free_path_1e-16_ohm_m2": 24.4, "lowest_plasma_frequency_eV": 2.44, "highest_plasma_frequency_eV": 3.49, "resistivity_times_mean_free_path_along_best_axis_1e-16_ohm_m2": 16.7, "resistivity_times_mean_free_path_along_worst_axis_1e-16_ohm_m2": 35.8}, "structure": {"cell": {"a": 4.974, "b": 12.494, "c": 16.58}, "sites": [["Sr", "4c", 0, 0.134, 0.25], ["Sr", "8f", 0, 0.4189, 0.1111], ["Mg", "8f", 0, 0.2848, 0.5864], ["In", "4c", 0, 0.8376, 0.25], ["In", "8f", 0, 0.1056, 0.0402]], "relaxed_in": "r²SCAN", "starting_structure": "a calculated one from the Alexandria database"}, "ground_state": {"method": "r²SCAN", "program": "dft", "energy_above_hull_meV_per_atom": 31, "magnetic_order": "none"}, "notes_on_the_results": {"notes": ["The plasma frequency is 3.49 eV along a, 2.69 along b and 2.44 along c, with a root mean square of 2.91. On their own k-mesh, these sums have 0.69 states per eV and atom at the Fermi level.", "The resistivity times λ is 16.7 × 10⁻¹⁶ Ω m² along a, 28.3 along b and 35.8 along c, with a harmonic mean of 24.4."]}, "run_times": {"this_property": ["r²SCAN single point with band energies, 9 runs (16 atoms, 96 k-points): from 15 s (bands at 42 k-points) to 2.0 min (bands at 1,396 k-points) on 16 vCPUs (AMD EPYC), summing to 7.2 min.", "BoltzTraP2, band interpolation and Boltzmann transport, 5 runs (16 atoms, 10 bands): from 3 s (42 irreducible k-points) to 12 s (1,396 irreducible k-points) on 4 vCPUs (AMD EPYC), summing to 25 s.", "Together these used 2.0 vCPU-hours."]}}